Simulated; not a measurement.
{"formula": "TlLaO", "space_group": "P4/nmm", "property": "electric field gradients and quadrupole couplings", "method": {"name": "r²SCAN", "program": "dft", "known_error": "In our tests on 74 crystals, 83 quadrupole couplings of various elements lay typically 10% from the measured ones, and within 25% four times in five, though small ones can be far off."}, "notes": ["The gradients are for atoms at rest. Vzz is the tensor's principal value of largest size. A coupling is the size of eQVzz/h, for the isotope's tabulated quadrupole moment Q (Stone, IAEA, INDC(NDS)-0833, 2021).", "Spin–orbit coupling is left out, which can move the gradients at and beside Tl. In our tests it moved some heavy elements' by next to nothing, and Bi's in Bi₂Se₃ by over half.", "We haven't compared a gradient at Tl with measurement, so the known error doesn't cover it."], "caution": "Some of these results are doubtful; see the notes after them.", "structure": {"origin_choice": 2, "cell": {"a": 4.082, "c": 8.629}, "sites": [["Tl", "2c", 0.25, 0.25, 0.4074], ["La", "2c", 0.25, 0.25, 0.8598], ["O", "2a", 0.75, 0.25, 0]], "relaxed_in": "r²SCAN", "starting_structure": "a guess, made by putting other elements into another crystal's structure, and relaxing or resizing it with learned potentials"}, "values": {"sites": {"Tl": {"Vzz_1e21_V_per_m2": -25.2, "asymmetry": 0.0}, "La": {"Vzz_1e21_V_per_m2": 2.11, "asymmetry": 0.0, "Vzz_axis": "along c", "isotope": "139La", "quadrupole_coupling_size_MHz": 10.5, "highest_NQR_line_MHz": 2.25}, "O": {"Vzz_1e21_V_per_m2": 0.6, "asymmetry": 0.0, "isotope": "17O", "quadrupole_coupling_size_MHz": 0.372, "highest_NQR_line_MHz": 0.112}}}, "ground_state": {"method": "r²SCAN", "program": "dft", "energy_above_hull_meV_per_atom": 0, "magnetic_order": "none"}, "notes_on_the_results": {"notes": ["At Tl and O, a coarser mesh of k-points may change the gradient by up to a quarter, or by 0.04 × 10²¹ V/m² where it is small."]}, "run_times": {"this_property": ["r²SCAN single point with electric field gradients (6 atoms, 2,700 k-points): 10 s on 16 vCPUs (Intel Xeon).", "r²SCAN single point with electric field gradients (6 atoms, 1,210 k-points): 23 s on 4 vCPUs (Intel Xeon).", "Together these used 4.2 vCPU-minutes."]}}